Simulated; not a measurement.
{"material": "Pt on Ga₂AsSb(110)", "family": "semiconductors under one contact", "design": {"semiconductor": "Ga2AsSb", "face": "(110)", "contact": "Pt"}, "name": "Pt on Ga₂AsSb(110)", "semiconductor": "Ga2AsSb", "semiconductor_face": "(110)", "contact": "Pt", "contact_structure": "fcc", "contact_space_group": "Fm-3m", "spin": "none, so any magnetic order is left out", "terminating_element": null, "segregated_element": null, "method": "Periodic cells of alternating semiconductor and contact, each with two interfaces and its own orientation of the contact, which takes the strain. The learned potential PET-MAD chose each cell's endings and arrangement. Our DFT code then relaxed all but the semiconductor's middle in r²SCAN (PAW, 480 eV). A barrier joins r²SCAN's Fermi level to the bulk's HSE06 band edges through the electrostatic potential in that middle, with spin–orbit coupling in the valence edge. It and the interface energy are means of the cell's two interfaces. The interface energy is against the bulk semiconductor and the strained contact, whose strain energy is the learned potential's, at the chemical potentials given, which are in the middle of any range that is left free, and against the pure element for any added atoms. That with no reservoir has each cell at the potentials that favour it least, of those that the two crystals allow with the difference between the two mixed elements held as given. A relaxation has settled once its forces are under 0.12 eV/Å and the next step promises under 0.03 eV, or once they are under 0.35 eV/Å and two steps have gained under 0.03 eV.", "check_against_measurements": {"summary": "The calculated electron barriers were compared with 84 published values, for cleanly laid metals and a few silicides on 16 semiconductors, and their difference between two semiconductors under one contact was 0.42 eV off (root mean square), or 0.38 eV without two partly finished cases. Diamond, SiC, GaN and ZnO were then set aside, as their barriers had been 0.6 to 1.2 eV off in separate checks of changing the contact, and on the other eleven it was 0.30 eV off, against 0.58 eV for predicting none, with barriers that were 0.16 eV too low on average, and nearly 0.4 eV on ZnS, ZnTe and CdTe. The difference between two contacts on one III–V crystal was worse than predicting none, and so was that between two nitrides or other such compounds on Si or Ge. On Ge, counting a later comparison, six of the seven contacts that were calculated under 0.35 eV measure 0.49 to 0.60. The ordered alloys, InAs, GaSb, AlSb, AlP, BP, BAs, BeTe, CdSe, the polar faces of CdS, compound contacts on any of these but Si and Ge, hole barriers, interface energies and the effect of changing the face are unchecked.", "properties": {"electron barrier": {"bar": "missed, with an error in a change of 0.42 eV, against a bar of 0.40 and 1.50 for predicting no change, once two partly finished cases are counted", "least_change_taken_as_resolved": "0.45 eV"}}, "failed": {"a barrier's change between two contacts on one III–V crystal": "an error in a change of 0.22 eV, against a bar of 0.40 and 0.17 for predicting no change", "a barrier's change between two nitrides or other such compounds on Si or Ge": "an error in a change of 0.36 eV, against a bar of 0.40 and 0.26 for predicting no change"}}, "notes": ["arsenic's chemical potential is against its layers as r²SCAN relaxed them, which lie much further apart than in grey arsenic", "every interface is clean and at 0 K; the search lets the outer 3 to 4 Å of each crystal mix, which for a reactive metal can take up most or all of the contact, as that may be only 11 Å thick", "the search is short and can miss the lowest arrangement, and the barriers have no image lowering or band bending", "the k-mesh is shifted to leave out the zone's centre, so states at a band's very edge aren't sampled; a negative barrier means that the Fermi level lies in the band, and its size is rough", "VASP supplied the band edges' small steps from the k-mesh to the true extrema, and the spin–orbit shift", "the two mixed elements' chemical potentials differ as the energies of formation of GaAs and GaSb do, or as nearly as the contact allows", "Ga₂AsSb is an ordered crystal, which stands for the alloy with equal parts", "a parent compound's calculated gap is 0.2 to 0.4 eV too narrow, so this crystal's is probably narrower than the real alloy's"], "caution": "Some of these results are doubtful; see the notes after them.", "electron_barrier_eV": 0.16, "hole_barrier_eV": 0.25, "hse06_band_gap_eV": 0.41, "interface_energy_J_per_m2": -1.34, "interface_energy_with_no_reservoir_J_per_m2": -1.24, "values_are": "means over the cells", "cells_without_a_result": 0, "barrier_standard_error_eV": 0.07, "barrier_standard_error_is": "from the 0.14 eV by which such a contact's cells usually scatter", "chemical_potentials_against_the_elements_eV": {"Ga": -0.2, "As": -0.63, "Sb": -0.2, "Pt": 0.0}, "cells": [{"contact_face": "(111)", "contact_strains_percent": [3.3, -3.1], "area_angstrom2": 74.0, "formula": "As18Ga42Pt66Sb21", "electron_barrier_eV": 0.07, "hole_barrier_eV": 0.34, "interface_energy_J_per_m2": -1.29, "rough_electron_barriers_at_the_semiconductors_upper_and_lower_faces_from_the_field_in_its_middle_eV": [0.0, 0.14], "k_mesh": [4, 4, 1], "largest_force_eV_per_angstrom": 0.084, "relaxation_settled": true, "thickest_mixed_layer_angstrom": 5.1, "contact_atoms": 66, "contact_atoms_over_3.6_angstrom_from_the_semiconductors": 22, "structure_from_the_learned_potential": {"lattice_angstrom": [[4.176, 5.905, 0.0], [-8.351, 5.905, 0.0], [2.569, 0.968, 40.379]], "species": ["Pt", "Pt", "Pt", "Pt", "Pt", "Pt", "Pt", "Pt", "Pt", "Pt", "Pt", "Ga", "Ga", "Ga", "Ga", "Ga", "Pt", "Pt", "Pt", "Pt", "Pt", "Sb", "Pt", "Sb", "Pt", "Pt", "Sb", "Pt", "Pt", "As", "Ga", "Ga", "As", "Ga", "As", "Ga", "Ga", "Sb", "Ga", "Sb", "Sb", "As", "Ga", "As", "Ga", "As", "Ga", "Ga", "Sb", "Ga", "Sb", "Ga", "Sb", "As", "Ga", "As", "Ga", "As", "Ga", "Ga", "Sb", "Ga", "Sb", "Ga", "Sb", "As", "Ga", "As", "Ga", "As", "Ga", "Ga", "Sb", "Ga", "Sb", "Ga", "Sb", "As", "As", "As", "Ga", "Ga", "Ga", "Ga", "Ga", "Ga", "Sb", "Sb", "Sb", "As", "Pt", "Pt", "Pt", "Pt", "Pt", "As", "Pt", "Ga", "Ga", "As", "Ga", "Ga", "Pt", "Pt", "Pt", "Pt", "Sb", "Pt", "Pt", "Sb", "Sb", "Ga", "Ga", "Ga", "Pt", "Pt", "Pt", "Pt", "Pt", "Pt", "Pt", "Pt", "Pt", "Pt", "Pt", "Pt", "Pt", "Pt", "Pt", "Pt", "Pt", "Pt", "Pt", "Pt", "Pt", "Pt", "Pt", "Pt", "Pt", "Pt", "Pt", "Pt", "Pt", "Pt", "Pt", "Pt", "Pt"], "cartesian_positions_angstrom": [[-6.045, 9.144, -15.796], [0.048, 1.609, -15.821], [-3.376, 8.041, -15.729], [-1.088, 9.661, -15.627], [-0.684, 6.997, -15.664], [-3.727, 10.766, -15.716], [-2.645, 2.7, -15.642], [-3.026, 5.366, -15.63], [1.944, 5.929, -15.643], [-5.647, 6.444, -15.633], [-0.366, 4.288, -15.486], [-2.744, 9.445, -13.666], [0.824, 2.717, -13.696], [3.138, 4.843, -13.637], [0.343, 5.871, -13.588], [-2.132, 4.103, -13.487], [-5.014, 8.184, -13.454], [-1.395, 1.554, -13.449], [-2.231, 6.83, -13.411], [-4.501, 4.906, -13.21], [-7.167, 5.996, -13.067], [-0.606, 8.399, -12.12], [1.529, 4.211, -11.863], [-5.055, 6.849, -11.277], [-1.085, 3.365, -11.28], [1.253, 6.84, -11.237], [-0.248, 0.801, -10.958], [-2.647, 5.775, -10.922], [-1.91, 10.286, -10.784], [-0.274, 5.297, -9.993], [-6.073, 8.909, -9.782], [-2.513, 8.028, -9.859], [-4.005, 10.338, -9.392], [-2.632, 2.633, -9.473], [-4.085, 4.554, -9.255], [-0.008, 5.758, -7.364], [-4.043, 11.685, -7.289], [-6.251, 7.513, -7.423], [-4.171, 5.893, -7.192], [2.138, 7.289, -7.268], [-2.051, 7.417, -7.33], [-4.176, 4.429, -5.22], [-2.088, 8.96, -5.22], [-4.176, 10.334, -5.22], [2.088, 3.055, -5.22], [0.0, 4.429, -5.22], [-2.088, 3.055, -5.22], [-4.176, 5.803, -3.132], [-2.088, 7.381, -3.132], [-4.176, 11.708, -3.132], [-6.264, 7.381, -3.132], [0.0, 5.803, -3.132], [2.088, 7.381, -3.132], [-4.176, 4.429, -1.044], [-2.088, 8.96, -1.044], [-4.176, 10.334, -1.044], [2.088, 3.055, -1.044], [0.0, 4.429, -1.044], [-2.088, 3.055, -1.044], [-4.176, 5.803, 1.044], [-2.088, 7.381, 1.044], [-4.176, 11.708, 1.044], [-6.264, 7.381, 1.044], [0.0, 5.803, 1.044], [2.088, 7.381, 1.044], [-4.176, 4.429, 3.132], [-2.088, 8.96, 3.132], [-4.176, 10.334, 3.132], [2.088, 3.055, 3.132], [0.0, 4.429, 3.132], [-2.088, 3.055, 3.132], [-4.176, 5.803, 5.22], [-2.088, 7.381, 5.22], [-4.176, 11.708, 5.22], [-6.264, 7.381, 5.22], [0.0, 5.803, 5.22], [2.088, 7.381, 5.22], [-4.124, 10.332, 7.217], [-4.137, 4.31, 7.228], [-0.072, 4.49, 7.267], [2.059, 3.215, 7.167], [-2.041, 2.948, 7.388], [-2.086, 8.867, 7.397], [-3.901, 5.572, 9.295], [-4.167, 11.148, 9.545], [-0.178, 5.268, 9.643], [-6.41, 8.515, 9.719], [-1.857, 1.933, 9.934], [-2.459, 7.876, 9.916], [-6.084, 5.979, 10.346], [2.035, 5.345, 10.811], [-0.136, 7.384, 11.091], [-2.221, 5.268, 11.14], [-4.342, 9.253, 11.174], [-0.049, 3.312, 11.28], [-4.089, 3.869, 12.019], [-5.442, 5.94, 12.728], [-6.187, 8.358, 12.732], [-3.482, 10.818, 12.899], [1.92, 6.256, 13.111], [-1.734, 6.728, 13.156], [-1.6, 3.734, 13.266], [-0.093, 1.457, 13.511], [-3.757, 8.276, 13.698], [0.42, 8.063, 13.889], [0.889, 4.15, 14.032], [-4.164, 6.205, 15.272], [-1.582, 5.264, 15.278], [-7.077, 5.559, 15.274], [-1.826, 8.976, 15.403], [-5.18, 9.98, 15.568], [0.775, 6.217, 15.738], [0.607, 2.266, 15.76], [-2.901, 3.234, 15.882], [-3.088, 7.439, 17.45], [-5.393, 5.826, 17.601], [2.124, 5.274, 17.687], [-0.164, 3.647, 17.698], [-5.832, 8.469, 17.597], [-2.38, 1.992, 17.863], [-0.817, 9.026, 17.796], [0.231, 0.922, 17.748], [-3.484, 10.095, 17.749], [-0.53, 6.323, 17.835], [-2.754, 4.753, 17.852], [0.918, 2.402, 20.013], [0.575, 5.082, 20.102], [-2.122, 6.172, 20.118], [-4.748, 7.238, 19.942], [2.852, 6.676, 20.126], [0.144, 7.769, 20.136], [-2.522, 8.833, 20.035], [-5.145, 9.908, 20.019], [-1.726, 3.476, 20.148], [-4.385, 4.564, 20.078], [-6.999, 5.623, 20.03], [1.588, 3.846, 22.33], [1.189, 6.514, 22.429], [-1.494, 7.597, 22.369], [-4.137, 8.658, 22.297], [-0.716, 2.226, 22.401], [-3.352, 3.314, 22.418], [-1.814, 10.293, 22.336], [-4.506, 11.362, 22.398], [-1.049, 4.909, 22.43], [-3.735, 6.0, 22.371], [-6.423, 7.057, 22.283]]}, "structure_relaxed_in_r2scan": {"lattice_angstrom": [[4.176, 5.905, 0.0], [-8.351, 5.905, 0.0], [2.621, 1.009, 40.312]], "species": ["Pt", "Pt", "Pt", "Pt", "Pt", "Pt", "Pt", "Pt", "Pt", "Pt", "Pt", "Ga", "Ga", "Ga", "Ga", "Ga", "Pt", "Pt", "Pt", "Pt", "Pt", "Sb", "Pt", "Sb", "Pt", "Pt", "Sb", "Pt", "Pt", "As", "Ga", "Ga", "As", "Ga", "As", "Ga", "Ga", "Sb", "Ga", "Sb", "Sb", "As", "Ga", "As", "Ga", "As", "Ga", "Ga", "Sb", "Ga", "Sb", "Ga", "Sb", "As", "Ga", "As", "Ga", "As", "Ga", "Ga", "Sb", "Ga", "Sb", "Ga", "Sb", "As", "Ga", "As", "Ga", "As", "Ga", "Ga", "Sb", "Ga", "Sb", "Ga", "Sb", "As", "As", "As", "Ga", "Ga", "Ga", "Ga", "Ga", "Ga", "Sb", "Sb", "Sb", "As", "Pt", "Pt", "Pt", "Pt", "Pt", "As", "Pt", "Ga", "Ga", "As", "Ga", "Ga", "Pt", "Pt", "Pt", "Pt", "Sb", "Pt", "Pt", "Sb", "Sb", "Ga", "Ga", "Ga", "Pt", "Pt", "Pt", "Pt", "Pt", "Pt", "Pt", "Pt", "Pt", "Pt", "Pt", "Pt", "Pt", "Pt", "Pt", "Pt", "Pt", "Pt", "Pt", "Pt", "Pt", "Pt", "Pt", "Pt", "Pt", "Pt", "Pt", "Pt", "Pt", "Pt", "Pt", "Pt", "Pt"], "cartesian_positions_angstrom": [[-6.044, 9.164, -15.782], [0.058, 1.629, -15.824], [-3.371, 8.052, -15.746], [-1.091, 9.676, -15.656], [-0.682, 7.012, -15.645], [-3.733, 10.77, -15.723], [-2.632, 2.73, -15.64], [-3.044, 5.382, -15.627], [1.961, 5.952, -15.652], [-5.66, 6.455, -15.669], [-0.354, 4.315, -15.46], [-2.725, 9.468, -13.702], [0.851, 2.733, -13.691], [3.137, 4.837, -13.633], [0.36, 5.912, -13.599], [-2.152, 4.099, -13.481], [-4.992, 8.16, -13.485], [-1.352, 1.573, -13.492], [-2.294, 6.854, -13.441], [-4.534, 4.865, -13.213], [-7.181, 6.015, -13.076], [-0.715, 8.36, -12.059], [1.523, 4.227, -11.854], [-5.065, 6.854, -11.269], [-1.067, 3.348, -11.282], [1.265, 6.904, -11.268], [-0.273, 0.753, -10.946], [-2.654, 5.809, -10.924], [-1.859, 10.311, -10.731], [-0.224, 5.282, -10.032], [-6.092, 8.924, -9.768], [-2.575, 8.047, -9.774], [-3.986, 10.264, -9.342], [-2.613, 2.663, -9.472], [-4.057, 4.598, -9.232], [0.018, 5.698, -7.409], [-4.051, 11.669, -7.291], [-6.261, 7.523, -7.432], [-4.184, 5.916, -7.165], [2.134, 7.29, -7.277], [-2.022, 7.376, -7.298], [-4.176, 4.429, -5.22], [-2.088, 8.96, -5.22], [-4.176, 10.334, -5.22], [2.088, 3.055, -5.22], [0.0, 4.429, -5.22], [-2.088, 3.055, -5.22], [-4.176, 5.803, -3.132], [-2.088, 7.381, -3.132], [-4.176, 11.708, -3.132], [-6.264, 7.381, -3.132], [0.0, 5.803, -3.132], [2.088, 7.381, -3.132], [-4.176, 4.429, -1.044], [-2.088, 8.96, -1.044], [-4.176, 10.334, -1.044], [2.088, 3.055, -1.044], [0.0, 4.429, -1.044], [-2.088, 3.055, -1.044], [-4.176, 5.803, 1.044], [-2.088, 7.381, 1.044], [-4.176, 11.708, 1.044], [-6.264, 7.381, 1.044], [0.0, 5.803, 1.044], [2.088, 7.381, 1.044], [-4.176, 4.429, 3.132], [-2.088, 8.96, 3.132], [-4.176, 10.334, 3.132], [2.088, 3.055, 3.132], [0.0, 4.429, 3.132], [-2.088, 3.055, 3.132], [-4.176, 5.803, 5.22], [-2.088, 7.381, 5.22], [-4.176, 11.708, 5.22], [-6.264, 7.381, 5.22], [0.0, 5.803, 5.22], [2.088, 7.381, 5.22], [-4.12, 10.316, 7.218], [-4.126, 4.299, 7.212], [-0.065, 4.494, 7.271], [2.064, 3.204, 7.186], [-2.025, 2.957, 7.382], [-2.077, 8.855, 7.401], [-3.884, 5.557, 9.291], [-4.137, 11.083, 9.557], [-0.161, 5.287, 9.652], [-6.428, 8.504, 9.726], [-1.89, 2.012, 9.937], [-2.468, 7.907, 9.928], [-6.093, 5.97, 10.292], [2.069, 5.438, 10.766], [-0.134, 7.423, 11.071], [-2.214, 5.326, 11.138], [-4.366, 9.239, 11.208], [-0.048, 3.336, 11.281], [-4.075, 3.896, 12.025], [-5.412, 5.941, 12.664], [-6.225, 8.339, 12.738], [-3.419, 10.775, 12.946], [1.904, 6.221, 13.121], [-1.693, 6.697, 13.204], [-1.61, 3.721, 13.291], [-0.12, 1.445, 13.49], [-3.792, 8.196, 13.689], [0.448, 8.064, 13.864], [0.863, 4.132, 14.06], [-4.189, 6.176, 15.29], [-1.613, 5.213, 15.32], [-7.134, 5.562, 15.329], [-1.898, 8.949, 15.405], [-5.22, 9.966, 15.554], [0.712, 6.262, 15.732], [0.539, 2.213, 15.762], [-2.982, 3.213, 15.91], [-3.112, 7.422, 17.425], [-5.426, 5.81, 17.617], [2.103, 5.26, 17.663], [-0.161, 3.629, 17.691], [-5.865, 8.458, 17.586], [-2.394, 1.982, 17.883], [-0.831, 9.021, 17.779], [0.196, 0.903, 17.787], [-3.517, 10.08, 17.76], [-0.545, 6.315, 17.842], [-2.761, 4.745, 17.878], [0.921, 2.399, 20.015], [0.568, 5.082, 20.089], [-2.129, 6.171, 20.098], [-4.75, 7.242, 19.938], [2.835, 6.672, 20.132], [0.144, 7.773, 20.139], [-2.514, 8.827, 20.012], [-5.15, 9.91, 19.999], [-1.707, 3.474, 20.132], [-4.394, 4.562, 20.062], [-7.008, 5.624, 20.028], [1.624, 3.879, 22.3], [1.219, 6.544, 22.407], [-1.466, 7.616, 22.331], [-4.1, 8.69, 22.253], [-0.674, 2.262, 22.365], [-3.316, 3.337, 22.367], [-1.798, 10.3, 22.285], [-4.476, 11.388, 22.361], [-1.027, 4.937, 22.379], [-3.721, 6.021, 22.313], [-6.382, 7.081, 22.247]]}}, {"contact_face": "(111)", "contact_strains_percent": [-0.1, -2.1], "area_angstrom2": 98.6, "formula": "As24Ga54Pt86Sb23", "electron_barrier_eV": 0.19, "hole_barrier_eV": 0.22, "interface_energy_J_per_m2": -1.18, "rough_electron_barriers_at_the_semiconductors_upper_and_lower_faces_from_the_field_in_its_middle_eV": [0.4, -0.02], "depth_of_the_deepest_atom_whose_bonding_differs_from_the_bulks_angstrom": 4.1, "k_mesh": [4, 2, 1], "largest_force_eV_per_angstrom": 0.071, "relaxation_settled": true, "thickest_mixed_layer_angstrom": 5.6, "contact_atoms": 86, "contact_atoms_over_3.6_angstrom_from_the_semiconductors": 21, "structure_from_the_learned_potential": {"lattice_angstrom": [[-8.351, 0.0, 0.0], [-4.176, -11.811, 0.0], [0.193, 4.349, 38.147]], "species": ["Ga", "Pt", "Ga", "Pt", "Pt", "Sb", "Pt", "Pt", "Pt", "Pt", "Pt", "Pt", "Pt", "Pt", "Ga", "Ga", "Pt", "Sb", "Pt", "Pt", "Pt", "Pt", "Pt", "Sb", "Pt", "Pt", "Pt", "Pt", "Ga", "Ga", "As", "As", "Pt", "Ga", "Pt", "Pt", "As", "Ga", "As", "Pt", "Ga", "Ga", "Pt", "Sb", "Ga", "Sb", "Ga", "Sb", "Sb", "As", "Ga", "As", "Ga", "As", "Ga", "As", "Ga", "Ga", "Sb", "Ga", "Sb", "Ga", "Sb", "Ga", "Sb", "As", "Ga", "As", "Ga", "As", "Ga", "As", "Ga", "Ga", "Sb", "Ga", "Sb", "Ga", "Sb", "Ga", "Sb", "As", "Ga", "As", "Ga", "As", "Ga", "As", "Ga", "Ga", "Sb", "Ga", "Sb", "Ga", "Sb", "Ga", "Sb", "As", "As", "As", "Ga", "As", "Ga", "Ga", "Ga", "Ga", "Ga", "Ga", "Sb", "Ga", "Sb", "Sb", "Pt", "As", "Sb", "Pt", "Pt", "Ga", "Pt", "As", "Pt", "Ga", "As", "Ga", "As", "Pt", "Pt", "Pt", "Pt", "Pt", "Pt", "Pt", "Pt", "Ga", "Pt", "Pt", "Ga", "Ga", "Ga", "Ga", "Ga", "Ga", "Pt", "Pt", "Pt", "Pt", "Pt", "Pt", "Pt", "Pt", "Pt", "Pt", "Pt", "Pt", "Pt", "Pt", "Pt", "Pt", "Pt", "Pt", "Pt", "Pt", "Pt", "Pt", "Pt", "Pt", "Pt", "Pt", "Pt", "Pt", "Pt", "Pt", "Pt", "Pt", "Pt", "Pt", "Pt", "Pt", "Pt", "Pt", "Pt", "Pt", "Pt", "Pt", "Pt", "Pt", "Pt"], "cartesian_positions_angstrom": [[-6.753, -3.243, -14.561], [-2.646, -0.794, -14.195], [-3.744, -3.127, -14.418], [-3.905, -7.814, -14.535], [-9.531, -7.764, -14.495], [-10.837, -10.211, -14.143], [-5.346, -5.384, -14.529], [-6.73, -7.785, -14.406], [-2.533, -5.378, -14.652], [-5.233, -10.267, -14.232], [-5.565, -0.922, -14.133], [-8.125, -10.265, -14.306], [-8.108, -5.399, -14.396], [-1.168, -3.113, -13.938], [-0.071, -0.837, -14.48], [-5.145, -8.268, -12.446], [-5.226, -3.549, -12.476], [-8.331, -8.511, -12.308], [-3.705, -5.973, -12.338], [-7.517, -1.901, -12.294], [-4.115, -1.082, -11.879], [-10.941, -8.446, -11.939], [-3.967, -10.948, -11.743], [-8.304, -4.463, -11.898], [-6.721, -10.561, -11.749], [-2.455, -3.506, -11.366], [-9.478, -10.688, -10.809], [-6.657, -7.648, -10.565], [-2.106, -5.924, -10.425], [-5.566, -5.453, -10.737], [-4.105, -2.32, -9.801], [-6.96, -0.649, -10.216], [-4.043, -7.511, -9.667], [-5.264, -9.697, -9.904], [-6.436, -3.209, -9.874], [-3.14, -0.151, -9.405], [-8.608, -7.087, -9.223], [-1.563, -1.13, -11.788], [-10.348, -8.885, -9.366], [-3.736, -4.619, -8.963], [-8.497, -0.39, -7.408], [-4.402, -6.504, -7.497], [-8.969, -1.876, -9.304], [-6.194, -4.32, -7.474], [-4.174, -0.063, -7.204], [-6.15, -10.325, -7.446], [-8.38, -5.828, -7.162], [-1.652, -3.748, -7.655], [-10.543, -10.479, -7.21], [-8.351, -7.381, -5.22], [-10.439, -8.755, -5.22], [-4.176, -7.381, -5.22], [-6.264, -8.755, -5.22], [-4.176, -1.476, -5.22], [-6.264, -2.85, -5.22], [-8.351, -1.476, -5.22], [-2.088, -2.85, -5.22], [-8.351, -6.008, -3.132], [-10.439, -10.334, -3.132], [-4.176, -6.008, -3.132], [-6.264, -10.334, -3.132], [-4.176, -0.103, -3.132], [-6.264, -4.429, -3.132], [-8.351, -0.103, -3.132], [-2.088, -4.429, -3.132], [-8.351, -7.381, -1.044], [-10.439, -8.755, -1.044], [-4.176, -7.381, -1.044], [-6.264, -8.755, -1.044], [-4.176, -1.476, -1.044], [-6.264, -2.85, -1.044], [-8.351, -1.476, -1.044], [-2.088, -2.85, -1.044], [-8.351, -6.008, 1.044], [-10.439, -10.334, 1.044], [-4.176, -6.008, 1.044], [-6.264, -10.334, 1.044], [-4.176, -0.103, 1.044], [-6.264, -4.429, 1.044], [-8.351, -0.103, 1.044], [-2.088, -4.429, 1.044], [-8.351, -7.381, 3.132], [-10.439, -8.755, 3.132], [-4.176, -7.381, 3.132], [-6.264, -8.755, 3.132], [-4.176, -1.476, 3.132], [-6.264, -2.85, 3.132], [-8.351, -1.476, 3.132], [-2.088, -2.85, 3.132], [-8.351, -6.008, 5.22], [-10.439, -10.334, 5.22], [-4.176, -6.008, 5.22], [-6.264, -10.334, 5.22], [-4.176, -0.103, 5.22], [-6.264, -4.429, 5.22], [-8.351, -0.103, 5.22], [-2.088, -4.429, 5.22], [-8.365, -7.526, 7.084], [-4.113, -7.488, 7.12], [-4.228, -1.467, 7.32], [-6.219, -8.744, 7.27], [-8.337, -1.358, 7.419], [-6.31, -2.844, 7.365], [-2.065, -2.807, 7.448], [-10.42, -8.975, 7.497], [-4.158, -5.919, 8.947], [-8.319, -6.258, 9.121], [-4.621, 0.078, 9.229], [-6.304, -4.542, 9.439], [-7.937, 0.219, 9.447], [-2.003, -4.583, 9.518], [-6.658, -10.13, 9.543], [-10.421, -9.861, 9.812], [-8.424, -8.291, 10.568], [-3.713, -7.836, 10.728], [-5.508, -0.536, 11.442], [-5.241, -11.2, 11.492], [-7.834, -1.587, 11.734], [-6.362, -3.627, 11.892], [-4.074, -2.61, 11.9], [-2.399, -4.653, 12.173], [-10.716, -10.143, 12.328], [-8.311, -5.045, 12.421], [-3.328, 0.163, 12.568], [-5.465, -8.895, 12.52], [-7.545, -7.451, 12.742], [-10.571, -7.455, 12.786], [-1.683, -1.885, 12.738], [-4.868, -5.937, 12.997], [-9.336, -11.024, 14.188], [-3.899, -9.762, 14.219], [-7.884, -3.209, 14.219], [-6.788, -9.871, 14.353], [-9.088, -8.566, 14.521], [-4.015, -1.853, 14.304], [-9.263, -5.783, 14.537], [-5.368, -4.058, 14.495], [-2.241, -3.627, 14.555], [-1.11, -0.284, 14.549], [-6.516, -1.196, 14.462], [-3.545, -6.942, 14.812], [-6.575, -6.731, 14.857], [-10.771, -10.737, 16.593], [-8.008, -1.296, 16.457], [-3.788, -3.677, 16.566], [-5.138, -6.04, 16.712], [-8.005, -10.757, 16.699], [-3.786, -8.431, 16.773], [-6.595, -8.406, 16.766], [-2.427, -1.292, 16.558], [-5.211, -10.711, 16.664], [-6.578, -3.685, 16.664], [-9.332, -3.695, 16.682], [-9.374, -8.415, 16.92], [-2.375, -6.056, 16.85], [-5.208, -1.292, 16.689], [-7.952, -6.056, 16.873], [-9.384, -6.778, 19.252], [-3.804, -6.779, 19.181], [-10.797, -9.137, 19.226], [-6.589, -6.768, 19.149], [-5.191, -9.121, 19.168], [-12.148, -11.474, 18.967], [-7.971, -9.127, 19.227], [-6.582, -11.456, 18.999], [-1.01, -2.024, 18.911], [-9.383, -11.459, 19.019], [-3.797, -2.049, 18.963], [-2.413, -4.399, 19.062], [-6.598, -2.036, 18.987], [-5.206, -4.396, 19.022], [-7.972, -4.396, 19.104], [-10.809, -7.504, 21.686], [-5.239, -7.494, 21.523], [-3.83, -9.877, 21.613], [-8.012, -7.508, 21.563], [-6.583, -9.858, 21.567], [-0.984, -0.391, 21.271], [-9.364, -9.863, 21.595], [-3.787, -0.367, 21.262], [-2.385, -2.757, 21.261], [-6.588, -0.394, 21.308], [-5.183, -2.744, 21.35], [-3.833, -5.128, 21.405], [-7.962, -2.758, 21.339], [-6.581, -5.133, 21.461], [-9.387, -5.155, 21.481]]}, "structure_relaxed_in_r2scan": {"lattice_angstrom": [[-8.351, 0.0, 0.0], [-4.176, -11.811, 0.0], [0.164, 4.39, 38.113]], "species": ["Ga", "Pt", "Ga", "Pt", "Pt", "Sb", "Pt", "Pt", "Pt", "Pt", "Pt", "Pt", "Pt", "Pt", "Ga", "Ga", "Pt", "Sb", "Pt", "Pt", "Pt", "Pt", "Pt", "Sb", "Pt", "Pt", "Pt", "Pt", "Ga", "Ga", "As", "As", "Pt", "Ga", "Pt", "Pt", "As", "Ga", "As", "Pt", "Ga", "Ga", "Pt", "Sb", "Ga", "Sb", "Ga", "Sb", "Sb", "As", "Ga", "As", "Ga", "As", "Ga", "As", "Ga", "Ga", "Sb", "Ga", "Sb", "Ga", "Sb", "Ga", "Sb", "As", "Ga", "As", "Ga", "As", "Ga", "As", "Ga", "Ga", "Sb", "Ga", "Sb", "Ga", "Sb", "Ga", "Sb", "As", "Ga", "As", "Ga", "As", "Ga", "As", "Ga", "Ga", "Sb", "Ga", "Sb", "Ga", "Sb", "Ga", "Sb", "As", "As", "As", "Ga", "As", "Ga", "Ga", "Ga", "Ga", "Ga", "Ga", "Sb", "Ga", "Sb", "Sb", "Pt", "As", "Sb", "Pt", "Pt", "Ga", "Pt", "As", "Pt", "Ga", "As", "Ga", "As", "Pt", "Pt", "Pt", "Pt", "Pt", "Pt", "Pt", "Pt", "Ga", "Pt", "Pt", "Ga", "Ga", "Ga", "Ga", "Ga", "Ga", "Pt", "Pt", "Pt", "Pt", "Pt", "Pt", "Pt", "Pt", "Pt", "Pt", "Pt", "Pt", "Pt", "Pt", "Pt", "Pt", "Pt", "Pt", "Pt", "Pt", "Pt", "Pt", "Pt", "Pt", "Pt", "Pt", "Pt", "Pt", "Pt", "Pt", "Pt", "Pt", "Pt", "Pt", "Pt", "Pt", "Pt", "Pt", "Pt", "Pt", "Pt", "Pt", "Pt", "Pt", "Pt"], "cartesian_positions_angstrom": [[-6.764, -3.259, -14.519], [-2.65, -0.8, -14.139], [-3.754, -3.122, -14.447], [-3.918, -7.789, -14.511], [-9.523, -7.736, -14.548], [-10.82, -10.178, -14.28], [-5.336, -5.389, -14.514], [-6.719, -7.791, -14.412], [-2.522, -5.365, -14.585], [-5.207, -10.3, -14.212], [-5.589, -0.89, -14.065], [-8.088, -10.24, -14.335], [-8.102, -5.414, -14.254], [-1.136, -3.109, -13.907], [-0.022, -0.856, -14.432], [-5.191, -8.293, -12.417], [-5.214, -3.55, -12.479], [-8.398, -8.496, -12.338], [-3.744, -5.979, -12.308], [-7.532, -1.906, -12.211], [-4.15, -1.077, -11.811], [-11.019, -8.524, -11.967], [-4.065, -10.949, -11.627], [-8.296, -4.439, -11.792], [-6.765, -10.516, -11.761], [-2.476, -3.452, -11.363], [-9.506, -10.602, -10.846], [-6.751, -7.635, -10.562], [-2.182, -5.898, -10.407], [-5.566, -5.49, -10.699], [-4.126, -2.242, -9.692], [-6.922, -0.631, -10.2], [-4.142, -7.529, -9.635], [-5.398, -9.702, -9.809], [-6.402, -3.297, -9.862], [-3.085, -0.073, -9.428], [-8.702, -7.087, -9.235], [-1.577, -1.115, -11.794], [-10.44, -8.875, -9.372], [-3.75, -4.577, -8.965], [-8.44, -0.416, -7.42], [-4.456, -6.45, -7.479], [-8.916, -1.903, -9.301], [-6.222, -4.363, -7.43], [-4.143, -0.066, -7.207], [-6.12, -10.407, -7.334], [-8.428, -5.83, -7.163], [-1.664, -3.742, -7.667], [-10.517, -10.486, -7.232], [-8.351, -7.381, -5.22], [-10.439, -8.755, -5.22], [-4.176, -7.381, -5.22], [-6.264, -8.755, -5.22], [-4.176, -1.476, -5.22], [-6.264, -2.85, -5.22], [-8.351, -1.476, -5.22], [-2.088, -2.85, -5.22], [-8.351, -6.008, -3.132], [-10.439, -10.334, -3.132], [-4.176, -6.008, -3.132], [-6.264, -10.334, -3.132], [-4.176, -0.103, -3.132], [-6.264, -4.429, -3.132], [-8.351, -0.103, -3.132], [-2.088, -4.429, -3.132], [-8.351, -7.381, -1.044], [-10.439, -8.755, -1.044], [-4.176, -7.381, -1.044], [-6.264, -8.755, -1.044], [-4.176, -1.476, -1.044], [-6.264, -2.85, -1.044], [-8.351, -1.476, -1.044], [-2.088, -2.85, -1.044], [-8.351, -6.008, 1.044], [-10.439, -10.334, 1.044], [-4.176, -6.008, 1.044], [-6.264, -10.334, 1.044], [-4.176, -0.103, 1.044], [-6.264, -4.429, 1.044], [-8.351, -0.103, 1.044], [-2.088, -4.429, 1.044], [-8.351, -7.381, 3.132], [-10.439, -8.755, 3.132], [-4.176, -7.381, 3.132], [-6.264, -8.755, 3.132], [-4.176, -1.476, 3.132], [-6.264, -2.85, 3.132], [-8.351, -1.476, 3.132], [-2.088, -2.85, 3.132], [-8.351, -6.008, 5.22], [-10.439, -10.334, 5.22], [-4.176, -6.008, 5.22], [-6.264, -10.334, 5.22], [-4.176, -0.103, 5.22], [-6.264, -4.429, 5.22], [-8.351, -0.103, 5.22], [-2.088, -4.429, 5.22], [-8.358, -7.534, 7.066], [-4.088, -7.48, 7.111], [-4.237, -1.465, 7.322], [-6.188, -8.722, 7.256], [-8.315, -1.346, 7.42], [-6.311, -2.857, 7.377], [-2.054, -2.793, 7.461], [-10.412, -8.982, 7.515], [-4.167, -5.912, 8.949], [-8.315, -6.251, 9.101], [-4.677, 0.143, 9.178], [-6.316, -4.554, 9.442], [-7.901, 0.212, 9.451], [-1.997, -4.601, 9.507], [-6.688, -10.134, 9.482], [-10.445, -9.819, 9.834], [-8.402, -8.282, 10.533], [-3.762, -7.837, 10.751], [-5.588, -0.433, 11.412], [-5.362, -11.35, 11.373], [-7.816, -1.634, 11.748], [-6.356, -3.718, 11.927], [-4.149, -2.554, 11.9], [-2.41, -4.661, 12.15], [-10.695, -10.06, 12.369], [-8.349, -5.075, 12.412], [-3.374, 0.106, 12.564], [-5.492, -9.043, 12.466], [-7.511, -7.463, 12.708], [-10.587, -7.452, 12.818], [-1.674, -1.912, 12.763], [-4.87, -6.001, 12.992], [-9.332, -11.041, 14.184], [-3.945, -9.736, 14.255], [-7.889, -3.238, 14.242], [-6.781, -9.926, 14.366], [-9.028, -8.574, 14.517], [-4.006, -1.862, 14.315], [-9.26, -5.81, 14.558], [-5.372, -4.072, 14.473], [-2.246, -3.653, 14.556], [-1.135, -0.319, 14.595], [-6.52, -1.213, 14.474], [-3.569, -7.004, 14.843], [-6.576, -6.767, 14.863], [-10.764, -10.785, 16.58], [-8.007, -1.344, 16.466], [-3.802, -3.729, 16.548], [-5.137, -6.097, 16.733], [-8.007, -10.794, 16.711], [-3.77, -8.483, 16.828], [-6.599, -8.451, 16.792], [-2.431, -1.346, 16.576], [-5.215, -10.754, 16.702], [-6.569, -3.743, 16.675], [-9.331, -3.737, 16.689], [-9.373, -8.455, 16.931], [-2.378, -6.102, 16.854], [-5.216, -1.337, 16.698], [-7.945, -6.102, 16.896], [-9.383, -6.784, 19.242], [-3.807, -6.781, 19.208], [-10.779, -9.145, 19.249], [-6.585, -6.77, 19.179], [-5.19, -9.132, 19.188], [-12.14, -11.47, 18.967], [-7.964, -9.143, 19.236], [-6.573, -11.465, 19.018], [-1.002, -2.019, 18.909], [-9.379, -11.46, 19.02], [-3.796, -2.032, 18.952], [-2.418, -4.394, 19.029], [-6.601, -2.025, 18.98], [-5.19, -4.391, 19.014], [-7.974, -4.39, 19.1], [-10.791, -7.481, 21.654], [-5.235, -7.46, 21.545], [-3.833, -9.833, 21.612], [-8.017, -7.487, 21.568], [-6.574, -9.817, 21.551], [-0.98, -0.342, 21.312], [-9.364, -9.835, 21.611], [-3.788, -0.328, 21.274], [-2.394, -2.702, 21.236], [-6.609, -0.347, 21.318], [-5.186, -2.696, 21.319], [-3.828, -5.086, 21.395], [-7.955, -2.699, 21.31], [-6.568, -5.094, 21.42], [-9.381, -5.108, 21.409]]}}, {"contact_face": "(111)", "contact_strains_percent": [3.3, -3.1], "area_angstrom2": 74.0, "formula": "As18Ga41Pt67Sb22", "electron_barrier_eV": 0.18, "hole_barrier_eV": 0.23, "interface_energy_J_per_m2": -1.16, "rough_electron_barriers_at_the_semiconductors_upper_and_lower_faces_from_the_field_in_its_middle_eV": [0.26, 0.1], "k_mesh": [4, 4, 1], "largest_force_eV_per_angstrom": 0.071, "relaxation_settled": true, "thickest_mixed_layer_angstrom": 5.6, "contact_atoms": 67, "contact_atoms_over_3.6_angstrom_from_the_semiconductors": 24, "structure_from_the_learned_potential": {"lattice_angstrom": [[4.176, 5.905, 0.0], [-8.351, 5.905, 0.0], [-2.953, 3.312, 41.012]], "species": ["Pt", "Pt", "Pt", "Pt", "Pt", "Pt", "Pt", "Pt", "Pt", "Pt", "Pt", "Ga", "Ga", "Ga", "Pt", "Ga", "Pt", "Pt", "Pt", "Pt", "Pt", "Pt", "Pt", "Ga", "Pt", "Sb", "Pt", "Pt", "Sb", "Sb", "As", "Ga", "As", "As", "Ga", "Ga", "Ga", "Ga", "Ga", "Sb", "Sb", "Sb", "As", "Ga", "As", "Ga", "As", "Ga", "Ga", "Sb", "Ga", "Sb", "Ga", "Sb", "As", "Ga", "As", "Ga", "As", "Ga", "Ga", "Sb", "Ga", "Sb", "Ga", "Sb", "As", "Ga", "As", "Ga", "As", "Ga", "Ga", "Sb", "Ga", "Sb", "Ga", "Sb", "As", "As", "As", "Ga", "Ga", "Ga", "Ga", "Ga", "Ga", "Sb", "Sb", "Sb", "Pt", "Pt", "Pt", "As", "As", "Pt", "As", "Pt", "Ga", "Sb", "Ga", "Pt", "Ga", "Pt", "Ga", "Pt", "Pt", "Pt", "Pt", "Sb", "Sb", "Sb", "Pt", "Ga", "Ga", "Pt", "Pt", "Pt", "Pt", "Pt", "Pt", "Pt", "Pt", "Pt", "Pt", "Pt", "Pt", "Pt", "Pt", "Pt", "Pt", "Pt", "Pt", "Pt", "Pt", "Pt", "Pt", "Pt", "Pt", "Pt", "Pt", "Pt", "Pt", "Pt", "Pt", "Pt", "Pt", "Pt"], "cartesian_positions_angstrom": [[-3.257, 3.991, -16.197], [-1.371, 1.825, -16.213], [-7.008, 8.223, -16.195], [-1.746, 9.318, -16.135], [-0.573, 4.513, -16.18], [0.157, 7.199, -16.188], [-2.512, 6.655, -16.124], [-3.636, 11.457, -16.072], [2.084, 5.052, -16.105], [-5.153, 6.15, -16.087], [-4.392, 8.801, -15.986], [-0.157, 2.864, -14.246], [0.481, 5.621, -14.041], [-3.072, 2.611, -14.021], [-2.021, 5.001, -13.901], [-3.399, 9.95, -13.874], [-4.929, 4.436, -13.872], [-6.786, 6.704, -13.798], [-1.194, 7.634, -13.795], [2.827, 6.471, -13.749], [-4.038, 7.417, -13.551], [2.276, 3.655, -13.648], [-1.477, 3.022, -12.035], [-5.722, 5.491, -11.808], [-3.96, 11.384, -11.629], [1.149, 2.344, -11.658], [-3.385, 5.098, -11.566], [-0.485, 5.582, -11.548], [-2.357, 7.482, -11.505], [1.944, 6.535, -11.238], [-4.154, 10.333, -9.438], [-2.013, 3.075, -9.53], [-4.14, 4.35, -9.343], [-0.061, 4.592, -9.286], [-2.098, 8.992, -9.294], [-6.313, 9.117, -9.268], [-4.189, 11.694, -7.322], [-4.183, 5.779, -7.312], [0.025, 5.897, -7.212], [2.125, 7.418, -7.367], [-6.274, 7.365, -7.33], [-2.111, 7.359, -7.278], [-4.176, 4.429, -5.22], [-2.088, 8.96, -5.22], [-4.176, 10.334, -5.22], [2.088, 3.055, -5.22], [0.0, 4.429, -5.22], [-2.088, 3.055, -5.22], [-4.176, 5.803, -3.132], [-2.088, 7.381, -3.132], [-4.176, 11.708, -3.132], [-6.264, 7.381, -3.132], [0.0, 5.803, -3.132], [2.088, 7.381, -3.132], [-4.176, 4.429, -1.044], [-2.088, 8.96, -1.044], [-4.176, 10.334, -1.044], [2.088, 3.055, -1.044], [0.0, 4.429, -1.044], [-2.088, 3.055, -1.044], [-4.176, 5.803, 1.044], [-2.088, 7.381, 1.044], [-4.176, 11.708, 1.044], [-6.264, 7.381, 1.044], [0.0, 5.803, 1.044], [2.088, 7.381, 1.044], [-4.176, 4.429, 3.132], [-2.088, 8.96, 3.132], [-4.176, 10.334, 3.132], [2.088, 3.055, 3.132], [0.0, 4.429, 3.132], [-2.088, 3.055, 3.132], [-4.176, 5.803, 5.22], [-2.088, 7.381, 5.22], [-4.176, 11.708, 5.22], [-6.264, 7.381, 5.22], [0.0, 5.803, 5.22], [2.088, 7.381, 5.22], [-4.136, 10.329, 7.214], [-4.224, 4.404, 7.242], [0.043, 4.376, 7.231], [-6.192, 8.961, 7.309], [-2.124, 3.075, 7.338], [-2.098, 8.907, 7.402], [0.135, 5.808, 9.216], [-3.851, 11.323, 9.461], [-4.572, 5.243, 9.576], [-5.946, 7.614, 9.587], [-2.247, 7.032, 9.453], [-2.513, 2.138, 9.845], [-2.376, 9.597, 10.476], [0.011, 1.701, 10.593], [2.262, 5.554, 10.773], [-4.738, 9.384, 11.172], [0.312, 4.072, 11.178], [-3.993, 3.684, 11.498], [-1.999, 4.971, 12.116], [-1.989, 7.411, 12.072], [-1.951, 10.622, 12.699], [3.184, 6.837, 13.027], [0.163, 7.666, 13.209], [-6.779, 6.98, 13.523], [-4.641, 8.44, 13.558], [-3.966, 5.975, 13.58], [0.496, 3.57, 13.678], [-2.161, 3.224, 13.885], [-0.94, 5.704, 14.28], [-3.06, 9.918, 14.902], [-6.253, 8.972, 15.493], [-4.651, 4.304, 15.528], [-2.546, 7.366, 15.67], [2.212, 5.682, 15.754], [0.353, 7.715, 15.777], [-7.246, 6.444, 15.862], [-1.214, 3.932, 16.065], [-2.805, 10.489, 17.725], [3.653, 6.711, 17.77], [-1.702, 5.68, 17.846], [-6.18, 7.281, 17.878], [0.289, 3.434, 17.886], [-3.595, 7.822, 17.976], [-5.412, 9.917, 17.909], [-4.341, 5.129, 17.943], [0.949, 6.129, 18.014], [-2.46, 2.915, 17.934], [-0.96, 8.357, 18.074], [-0.522, 6.687, 20.313], [-1.276, 4.004, 20.199], [2.145, 7.238, 20.286], [-2.434, 8.884, 20.285], [-3.183, 6.17, 20.259], [-3.93, 3.483, 20.318], [-4.325, 11.022, 20.191], [-5.093, 8.338, 20.26], [-5.863, 5.654, 20.194], [1.378, 4.568, 20.266], [0.601, 1.878, 20.219], [-2.016, 7.26, 22.583], [-2.767, 4.558, 22.519], [0.649, 7.769, 22.635], [-3.943, 9.43, 22.519], [-4.687, 6.724, 22.511], [-1.285, 9.945, 22.536], [2.537, 5.659, 22.605], [-6.597, 8.909, 22.55], [-7.34, 6.218, 22.495], [-0.106, 5.095, 22.549], [-0.886, 2.424, 22.566]]}, "structure_relaxed_in_r2scan": {"lattice_angstrom": [[4.176, 5.905, 0.0], [-8.351, 5.905, 0.0], [-2.946, 3.396, 40.935]], "species": ["Pt", "Pt", "Pt", "Pt", "Pt", "Pt", "Pt", "Pt", "Pt", "Pt", "Pt", "Ga", "Ga", "Ga", "Pt", "Ga", "Pt", "Pt", "Pt", "Pt", "Pt", "Pt", "Pt", "Ga", "Pt", "Sb", "Pt", "Pt", "Sb", "Sb", "As", "Ga", "As", "As", "Ga", "Ga", "Ga", "Ga", "Ga", "Sb", "Sb", "Sb", "As", "Ga", "As", "Ga", "As", "Ga", "Ga", "Sb", "Ga", "Sb", "Ga", "Sb", "As", "Ga", "As", "Ga", "As", "Ga", "Ga", "Sb", "Ga", "Sb", "Ga", "Sb", "As", "Ga", "As", "Ga", "As", "Ga", "Ga", "Sb", "Ga", "Sb", "Ga", "Sb", "As", "As", "As", "Ga", "Ga", "Ga", "Ga", "Ga", "Ga", "Sb", "Sb", "Sb", "Pt", "Pt", "Pt", "As", "As", "Pt", "As", "Pt", "Ga", "Sb", "Ga", "Pt", "Ga", "Pt", "Ga", "Pt", "Pt", "Pt", "Pt", "Sb", "Sb", "Sb", "Pt", "Ga", "Ga", "Pt", "Pt", "Pt", "Pt", "Pt", "Pt", "Pt", "Pt", "Pt", "Pt", "Pt", "Pt", "Pt", "Pt", "Pt", "Pt", "Pt", "Pt", "Pt", "Pt", "Pt", "Pt", "Pt", "Pt", "Pt", "Pt", "Pt", "Pt", "Pt", "Pt", "Pt", "Pt", "Pt"], "cartesian_positions_angstrom": [[-3.264, 3.979, -16.194], [-1.39, 1.825, -16.181], [-7.027, 8.219, -16.196], [-1.756, 9.304, -16.137], [-0.589, 4.518, -16.18], [0.143, 7.199, -16.171], [-2.523, 6.643, -16.115], [-3.644, 11.446, -16.068], [2.069, 5.05, -16.135], [-5.147, 6.129, -16.111], [-4.401, 8.793, -15.998], [-0.207, 2.855, -14.237], [0.463, 5.629, -14.054], [-3.071, 2.611, -14.007], [-2.045, 5.005, -13.917], [-3.379, 9.973, -13.904], [-4.921, 4.476, -13.901], [-6.782, 6.71, -13.832], [-1.212, 7.664, -13.804], [2.844, 6.378, -13.748], [-4.047, 7.483, -13.556], [2.229, 3.629, -13.748], [-1.495, 3.015, -12.001], [-5.689, 5.541, -11.82], [-3.905, 11.456, -11.582], [1.158, 2.373, -11.695], [-3.377, 5.078, -11.561], [-0.492, 5.557, -11.489], [-2.358, 7.469, -11.517], [1.95, 6.522, -11.254], [-4.142, 10.346, -9.427], [-2.031, 3.064, -9.496], [-4.13, 4.361, -9.316], [-0.071, 4.557, -9.246], [-2.084, 8.998, -9.307], [-6.298, 9.122, -9.287], [-4.174, 11.69, -7.31], [-4.179, 5.789, -7.295], [0.027, 5.894, -7.201], [2.133, 7.405, -7.354], [-6.265, 7.376, -7.334], [-2.101, 7.367, -7.281], [-4.176, 4.429, -5.22], [-2.088, 8.96, -5.22], [-4.176, 10.334, -5.22], [2.088, 3.055, -5.22], [0.0, 4.429, -5.22], [-2.088, 3.055, -5.22], [-4.176, 5.803, -3.132], [-2.088, 7.381, -3.132], [-4.176, 11.708, -3.132], [-6.264, 7.381, -3.132], [0.0, 5.803, -3.132], [2.088, 7.381, -3.132], [-4.176, 4.429, -1.044], [-2.088, 8.96, -1.044], [-4.176, 10.334, -1.044], [2.088, 3.055, -1.044], [0.0, 4.429, -1.044], [-2.088, 3.055, -1.044], [-4.176, 5.803, 1.044], [-2.088, 7.381, 1.044], [-4.176, 11.708, 1.044], [-6.264, 7.381, 1.044], [0.0, 5.803, 1.044], [2.088, 7.381, 1.044], [-4.176, 4.429, 3.132], [-2.088, 8.96, 3.132], [-4.176, 10.334, 3.132], [2.088, 3.055, 3.132], [0.0, 4.429, 3.132], [-2.088, 3.055, 3.132], [-4.176, 5.803, 5.22], [-2.088, 7.381, 5.22], [-4.176, 11.708, 5.22], [-6.264, 7.381, 5.22], [0.0, 5.803, 5.22], [2.088, 7.381, 5.22], [-4.139, 10.351, 7.229], [-4.227, 4.405, 7.24], [0.043, 4.363, 7.226], [-6.187, 8.966, 7.304], [-2.136, 3.057, 7.335], [-2.103, 8.904, 7.412], [0.158, 5.831, 9.172], [-3.905, 11.345, 9.477], [-4.578, 5.277, 9.567], [-5.977, 7.61, 9.564], [-2.208, 7.023, 9.467], [-2.534, 2.154, 9.84], [-2.412, 9.619, 10.457], [-0.023, 1.735, 10.585], [2.177, 5.55, 10.779], [-4.777, 9.389, 11.131], [0.231, 4.084, 11.237], [-4.037, 3.669, 11.473], [-2.08, 5.004, 12.126], [-1.989, 7.44, 12.087], [-1.952, 10.563, 12.722], [3.204, 6.899, 13.014], [0.192, 7.654, 13.199], [-6.756, 6.948, 13.545], [-4.632, 8.417, 13.536], [-3.993, 5.939, 13.654], [0.512, 3.604, 13.726], [-2.211, 3.281, 13.91], [-0.925, 5.74, 14.295], [-3.046, 9.835, 14.918], [-6.238, 8.948, 15.521], [-4.664, 4.247, 15.579], [-2.608, 7.286, 15.67], [2.256, 5.662, 15.769], [0.447, 7.703, 15.832], [-7.26, 6.392, 15.876], [-1.213, 3.929, 16.068], [-2.782, 10.452, 17.726], [3.658, 6.687, 17.812], [-1.684, 5.652, 17.863], [-6.174, 7.25, 17.876], [0.3, 3.422, 17.875], [-3.572, 7.773, 17.981], [-5.398, 9.881, 17.93], [-4.319, 5.083, 17.968], [0.959, 6.111, 18.028], [-2.434, 2.914, 17.976], [-0.931, 8.314, 18.098], [-0.517, 6.688, 20.304], [-1.26, 4.008, 20.209], [2.151, 7.236, 20.289], [-2.438, 8.894, 20.264], [-3.173, 6.173, 20.257], [-3.92, 3.48, 20.326], [-4.314, 11.02, 20.184], [-5.092, 8.328, 20.234], [-5.853, 5.647, 20.182], [1.393, 4.566, 20.245], [0.614, 1.882, 20.2], [-2.029, 7.312, 22.526], [-2.774, 4.594, 22.504], [0.648, 7.794, 22.598], [-3.955, 9.466, 22.478], [-4.695, 6.755, 22.463], [-1.292, 9.991, 22.502], [2.532, 5.681, 22.559], [-6.602, 8.933, 22.492], [-7.347, 6.25, 22.453], [-0.112, 5.125, 22.514], [-0.888, 2.45, 22.524]]}}, {"contact_face": "(110)", "contact_strains_percent": [6.0, 6.0], "area_angstrom2": 49.3, "formula": "As10Ga28Pt40Sb12", "electron_barrier_eV": 0.22, "hole_barrier_eV": 0.2, "interface_energy_J_per_m2": -1.72, "rough_electron_barriers_at_the_semiconductors_upper_and_lower_faces_from_the_field_in_its_middle_eV": [0.35, 0.08], "depth_of_the_deepest_atom_whose_bonding_differs_from_the_bulks_angstrom": 4.2, "k_mesh": [4, 4, 1], "largest_force_eV_per_angstrom": 0.089, "relaxation_settled": true, "thickest_mixed_layer_angstrom": 4.8, "contact_atoms": 40, "contact_atoms_over_3.6_angstrom_from_the_semiconductors": 12, "structure_from_the_learned_potential": {"lattice_angstrom": [[4.176, 5.905, 0.0], [-4.176, 5.905, 0.0], [-0.893, -1.481, 37.279]], "species": ["Pt", "Pt", "Pt", "Pt", "Ga", "Ga", "Pt", "Pt", "Ga", "Pt", "Pt", "Pt", "Pt", "Sb", "Ga", "Ga", "Sb", "Pt", "Pt", "Pt", "As", "Ga", "Ga", "As", "Ga", "Ga", "Sb", "Sb", "As", "Ga", "As", "Ga", "Ga", "Sb", "Ga", "Sb", "As", "Ga", "As", "Ga", "Ga", "Sb", "Ga", "Sb", "As", "Ga", "As", "Ga", "Ga", "Sb", "Ga", "Sb", "As", "As", "Ga", "Ga", "Sb", "Sb", "Pt", "Pt", "Ga", "Pt", "Pt", "Ga", "Ga", "Pt", "Ga", "Pt", "Pt", "Ga", "Pt", "Pt", "Pt", "Pt", "Pt", "Pt", "Pt", "Pt", "Pt", "Pt", "Pt", "Pt", "Pt", "Pt", "Pt", "Pt", "Pt", "Pt", "Pt", "Pt"], "cartesian_positions_angstrom": [[0.622, 4.421, -16.649], [0.83, 1.646, -16.931], [0.546, 7.401, -16.593], [0.799, 10.447, -16.542], [-1.27, 5.724, -15.564], [2.292, 5.901, -15.323], [-1.413, 2.657, -15.399], [-1.419, 9.056, -15.349], [0.681, 1.548, -14.513], [0.035, 10.955, -13.918], [0.551, 4.01, -13.814], [0.597, 7.657, -13.874], [-1.74, 6.241, -13.176], [-1.892, 3.543, -12.898], [-1.39, 8.916, -12.821], [1.25, 5.891, -12.37], [-4.022, 6.324, -11.454], [-0.31, 7.377, -11.035], [-0.27, 2.995, -10.838], [2.332, 4.365, -10.749], [0.082, 5.225, -9.764], [1.663, 8.447, -9.867], [-2.273, 8.106, -9.671], [0.22, 10.504, -9.388], [0.081, 5.817, -7.281], [-0.048, 11.752, -7.239], [2.096, 7.472, -7.388], [-2.076, 7.302, -7.228], [0.0, 10.334, -5.22], [2.088, 3.055, -5.22], [0.0, 4.429, -5.22], [-2.088, 3.055, -5.22], [0.0, 11.708, -3.132], [-2.088, 7.381, -3.132], [0.0, 5.803, -3.132], [2.088, 7.381, -3.132], [0.0, 10.334, -1.044], [2.088, 3.055, -1.044], [0.0, 4.429, -1.044], [-2.088, 3.055, -1.044], [0.0, 11.708, 1.044], [-2.088, 7.381, 1.044], [0.0, 5.803, 1.044], [2.088, 7.381, 1.044], [0.0, 10.334, 3.132], [2.088, 3.055, 3.132], [0.0, 4.429, 3.132], [-2.088, 3.055, 3.132], [0.0, 11.708, 5.22], [-2.088, 7.381, 5.22], [0.0, 5.803, 5.22], [2.088, 7.381, 5.22], [0.039, 4.349, 7.098], [-0.039, 10.253, 7.31], [-2.146, 8.796, 7.454], [2.1, 8.978, 7.38], [-0.41, 6.094, 9.127], [3.272, 7.502, 9.446], [-2.914, 4.698, 9.495], [-2.437, 7.815, 9.72], [-1.131, 9.99, 9.92], [-0.507, 3.985, 10.749], [1.585, 5.952, 10.854], [1.558, 8.979, 11.744], [-2.62, 6.018, 11.685], [-0.573, 7.71, 11.874], [1.45, 3.23, 12.073], [-0.513, 1.508, 12.191], [-0.502, 10.541, 12.316], [-0.18, 5.475, 12.894], [-2.392, 4.546, 13.834], [1.453, 7.46, 13.807], [-2.475, 7.474, 13.926], [1.674, 4.5, 14.178], [-0.39, 8.956, 15.263], [3.728, 6.074, 14.95], [-0.465, 2.995, 15.191], [-0.449, 5.999, 15.334], [1.715, 4.307, 16.792], [1.699, 7.423, 16.492], [-2.476, 4.489, 16.54], [-2.492, 7.393, 16.588], [-0.246, 5.868, 18.01], [-0.224, 8.911, 17.991], [3.788, 5.91, 17.671], [-0.335, 2.917, 17.925], [-2.214, 7.509, 19.203], [1.956, 4.489, 19.485], [1.812, 7.376, 19.165], [-2.304, 4.471, 19.238]]}, "structure_relaxed_in_r2scan": {"lattice_angstrom": [[4.176, 5.905, 0.0], [-4.176, 5.905, 0.0], [-0.819, -1.674, 37.206]], "species": ["Pt", "Pt", "Pt", "Pt", "Ga", "Ga", "Pt", "Pt", "Ga", "Pt", "Pt", "Pt", "Pt", "Sb", "Ga", "Ga", "Sb", "Pt", "Pt", "Pt", "As", "Ga", "Ga", "As", "Ga", "Ga", "Sb", "Sb", "As", "Ga", "As", "Ga", "Ga", "Sb", "Ga", "Sb", "As", "Ga", "As", "Ga", "Ga", "Sb", "Ga", "Sb", "As", "Ga", "As", "Ga", "Ga", "Sb", "Ga", "Sb", "As", "As", "Ga", "Ga", "Sb", "Sb", "Pt", "Pt", "Ga", "Pt", "Pt", "Ga", "Ga", "Pt", "Ga", "Pt", "Pt", "Ga", "Pt", "Pt", "Pt", "Pt", "Pt", "Pt", "Pt", "Pt", "Pt", "Pt", "Pt", "Pt", "Pt", "Pt", "Pt", "Pt", "Pt", "Pt", "Pt", "Pt"], "cartesian_positions_angstrom": [[0.664, 4.39, -16.69], [0.881, 1.716, -17.056], [0.566, 7.33, -16.578], [0.858, 10.444, -16.52], [-1.218, 5.617, -15.521], [2.281, 5.858, -15.288], [-1.4, 2.607, -15.395], [-1.38, 9.074, -15.336], [0.768, 1.564, -14.63], [0.116, 10.978, -13.948], [0.566, 4.039, -13.853], [0.622, 7.624, -13.846], [-1.714, 6.26, -13.16], [-1.856, 3.513, -12.909], [-1.368, 8.934, -12.837], [1.265, 5.866, -12.321], [-4.046, 6.334, -11.51], [-0.278, 7.399, -11.032], [-0.226, 3.015, -10.829], [2.376, 4.318, -10.728], [0.19, 5.256, -9.762], [1.707, 8.507, -9.828], [-2.232, 8.064, -9.665], [0.282, 10.538, -9.394], [0.034, 5.807, -7.277], [-0.086, 11.726, -7.234], [2.062, 7.467, -7.38], [-2.119, 7.286, -7.208], [0.0, 10.334, -5.22], [2.088, 3.055, -5.22], [0.0, 4.429, -5.22], [-2.088, 3.055, -5.22], [0.0, 11.708, -3.132], [-2.088, 7.381, -3.132], [0.0, 5.803, -3.132], [2.088, 7.381, -3.132], [0.0, 10.334, -1.044], [2.088, 3.055, -1.044], [0.0, 4.429, -1.044], [-2.088, 3.055, -1.044], [0.0, 11.708, 1.044], [-2.088, 7.381, 1.044], [0.0, 5.803, 1.044], [2.088, 7.381, 1.044], [0.0, 10.334, 3.132], [2.088, 3.055, 3.132], [0.0, 4.429, 3.132], [-2.088, 3.055, 3.132], [0.0, 11.708, 5.22], [-2.088, 7.381, 5.22], [0.0, 5.803, 5.22], [2.088, 7.381, 5.22], [0.035, 4.349, 7.089], [-0.028, 10.247, 7.288], [-2.129, 8.816, 7.455], [2.108, 8.962, 7.393], [-0.388, 6.1, 9.127], [3.293, 7.525, 9.483], [-2.912, 4.717, 9.439], [-2.417, 7.818, 9.69], [-1.082, 9.94, 10.01], [-0.505, 4.013, 10.764], [1.609, 5.957, 10.839], [1.556, 9.091, 11.736], [-2.634, 6.059, 11.664], [-0.557, 7.794, 11.827], [1.44, 3.292, 12.105], [-0.511, 1.541, 12.233], [-0.532, 10.595, 12.413], [-0.15, 5.585, 12.894], [-2.362, 4.669, 13.836], [1.424, 7.635, 13.796], [-2.422, 7.547, 13.941], [1.627, 4.558, 14.254], [-0.388, 9.097, 15.255], [3.669, 6.208, 14.866], [-0.501, 3.076, 15.155], [-0.472, 6.132, 15.328], [1.604, 3.977, 16.815], [1.626, 7.414, 16.453], [-2.472, 4.489, 16.54], [-2.641, 7.195, 16.606], [-0.244, 5.637, 17.942], [-0.138, 8.82, 17.97], [3.583, 5.68, 17.507], [-0.459, 2.665, 17.871], [-1.999, 7.369, 19.161], [2.061, 4.3, 19.453], [1.797, 7.118, 19.128], [-2.22, 4.279, 19.238]]}}], "notes_on_the_results": {"notes": ["at electron barriers under 0.19 eV the Fermi level is inside r²SCAN's own conduction band, whose electrons may hold the barrier up", "in all of its cells the two crystals have mixed, so the interface isn't abrupt: the barrier there is that of the mixed layer found, and not of the contact's own crystal and face, and the interface energy includes the heat of that reaction, as far as this thin cell and short search let it go", "the search could add or remove atoms at the chemical potentials given, as if from a reservoir, and the interface energy includes what that gained; had the two crystals been their only source, with pure elements left over or the alloy's proportions shifted, the same cells would give −1.24 J/m², or less if those elements reacted in turn"]}, "run_times": ["structure search with the learned potential PET-MAD, 8 runs (88 to 187 atoms): 349 to 1,129 s each on 16 vCPUs (AMD EPYC, Intel Xeon).", "r²SCAN relaxation in our DFT code, 3 runs (90 to 148 atoms): 120 to 218 s each on 16 vCPUs (AMD EPYC).", "r²SCAN single point in our DFT code (147 atoms): 369 s on 60 vCPUs (AMD EPYC).", "r²SCAN relaxation in our DFT code (187 atoms): 301 s on 60 vCPUs (Intel Xeon).", "r²SCAN single point in our DFT code, 2 runs (148 to 187 atoms): 139 to 196 s each on 60 vCPUs (Intel Xeon).", "r²SCAN single point in our DFT code (90 atoms): 309 s on 16 vCPUs (Intel Xeon)."]}